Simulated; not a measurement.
{"formula": "Fe3NiSb12", "space_group": "R-3", "property": "plasma frequency and Fermi velocity", "method": {"name": "r²SCAN", "program": "The DFT code and BoltzTraP2 26.3.1", "known_error": "In our tests on 28 metals, its plasma frequencies missed the measured ones by 13% in the median and were mostly too high, most of all in the magnets Fe and FeSn, at 1.7 and 2.6 times the measured."}, "notes": ["BoltzTraP2 interpolated the bands from 2313 irreducible k-points. The sums over the Fermi surface are at 300 K, without spin–orbit coupling, averaged over magnetic domains. The plasma frequency is Drude's, unscreened. All electrons are taken to have one mean free path λ, which isn't calculated. Correlations that make electrons heavier are left out.", "These are the figures of the magnetic order that is given, and can change much with that order.", "The remaining notes are on the crystal's structure and ground state.", "r²SCAN puts the magnetic metals Cr, Fe and Co too low in energy beside many of their compounds, so one that has been made can seem unstable, most of all where that element is among its competing phases.", "r²SCAN can give a metal moments that are too large, or that the real one lacks, and can choose the wrong order."], "caution": "Some of these results are doubtful; see the notes after them.", "values": {"plasma_frequency_eV": 0.72, "rms_fermi_velocity_1e5_m_per_s": 2.42, "resistivity_times_mean_free_path_1e-16_ohm_m2": 276, "lowest_plasma_frequency_eV": 0.71, "highest_plasma_frequency_eV": 0.72, "resistivity_times_mean_free_path_along_best_axis_1e-16_ohm_m2": 274, "resistivity_times_mean_free_path_along_worst_axis_1e-16_ohm_m2": 277, "spin_polarisation_of_current_percent": 7}, "structure": {"cell": {"a": 12.901, "c": 7.958}, "sites": [["Fe", "9d", 0.5, 0, 0.5], ["Ni", "3b", 0, 0, 0.5], ["Sb", "18f", 0.0073, 0.1727, 0.3282], ["Sb", "18f", 0.0563, 0.6076, 0.784]], "relaxed_in": "r²SCAN", "starting_structure": "a guess, made by putting other elements into another crystal's structure, and relaxing or resizing it with learned potentials"}, "ground_state": {"method": "r²SCAN", "program": "dft", "energy_above_hull_meV_per_atom": 25, "magnetic_order": "ferrimagnetic"}, "notes_on_the_results": {"notes": ["The plasma frequency is 0.71 eV in the ab plane and 0.72 along c, with a root mean square of 0.72.", "The resistivity times λ is 277 × 10⁻¹⁶ Ω m² in the ab plane and 274 along c, with a harmonic mean of 276.", "The mean plasma frequency is 0.49 eV for the spin of the positive moments and 0.52 eV for the spin of the negative moments, which add in squares. In these sums the two spins have 0.04 and 0.04 states per eV and atom, with root-mean-square velocities of 2.37 and 2.46 × 10⁵ m/s. With one relaxation time, the current's spin polarisation is 7%, in favour of the spin of the negative moments.", "In this method it has few carriers, whose number rests on a slight overlap of the bands, so these figures are only rough.", "The remaining notes are on the crystal's structure and ground state.", "Its opposed Fe moments are equal, as in an antiferromagnet, and it counts as ferrimagnetic only because the cell that was calculated lacks the symmetry that relates their sites in the structure that is given.", "In its magnetic order, a distortion strains the crystal by up to 0.5% and shifts atoms by up to 0.05 Å, which is averaged out in the structure that is given."]}, "run_times": {"this_property": ["r²SCAN single point with band energies, 12 runs (16 atoms, 256 k-points, spin-polarised): from 97 s (bands at 112 k-points) to 3.0 min (bands at 320 k-points) on 16 vCPUs (AMD EPYC), summing to 31 min.", "BoltzTraP2, band interpolation and Boltzmann transport, 4 runs (16 atoms): from 4 s (12 bands, 112 irreducible k-points) to 27 s (13 bands, 2,313 irreducible k-points) on 4 vCPUs (AMD EPYC), summing to 45 s.", "Together these used 8.2 vCPU-hours."]}}